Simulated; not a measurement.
{"property": "core-level binding energies and their shifts (XPS)", "surface": "α-cristobalite SiO₂(101) with 2.4 OSiMe₃ and 2.4 OH per nm²", "species": "AlEt3 (triethylaluminium), adsorbed whole. Its Al is bonded to 1 O of the surface.", "structure_from": "r²SCAN+rVV10 in our DFT code relaxed it, after a search with a learned potential. It's the lowest structure found in which the adsorbate stays whole, and its reactions, which may lead lower, weren't searched for. In that functional it lies at -1.06 eV from the clean slab and the free adsorbate.", "series": ["Core levels after adsorption of compounds of Al on α-cristobalite SiO₂(101) with 2.4 OSiMe₃ and 2.4 OH per nm², changing the ligands", "Core levels after adsorption of AlEt3 on the metals, nitrides and oxides that meet in selective deposition, changing the surface", "Core levels after adsorption of AlEt3 on α-cristobalite SiO₂(101), changing how the surface is ended"], "slab": "The slab was cut from the bulk crystal, with two sheets of tetrahedra. Its lowest layers are held at the bulk's places, and their cut bonds are capped with H. Its top was annealed with the learned potential PET-MAD-S 1.6, and r²SCAN+rVV10 then chose among several forms. SiMe₃ took the place of H in half of the silanols. Here its cell has 64 O, 36 Si, 63 H, 18 C and Al in all, on 1.63 nm², which makes 0.61 of the added species per nm². The groups are crowded, and this is one of several ways to place them.", "definition": "A binding energy is the energy that takes one electron out of that atom's core shell, with the other electrons relaxed and the nuclei held, as in the main line of an X-ray photoelectron spectrum (XPS). It counts from the clean face's vacuum level, with the substrate's own lines held where they are on the clean face, as spectra are aligned in practice. A measured spectrum counts from the sample's Fermi level, and so lies several eV lower, so it's the distances between the lines here, the substrate's included, that compare with one. A shift is this line less the other, so that a positive one is a higher binding energy. Its initial-state part is the change in the depth of the shell's Kohn–Sham level without a hole, and its final-state part is the rest, which is negative where the hole is better screened. Satellites, multiplets and vibrations are left out.", "method": "Plane-wave PAW DFT in VASP 6.6.1, in r²SCAN, HSE06 and PBEsol, all on that one structure, with a cutoff of 450 eV, real-space projectors, Gaussian smearing of 0.05 eV, the Γ point, and the Coulomb kernel cut off across the vacuum. The PAW files are O, Si_GW, H, C and Al_GW. Each energy is the difference of two self-consistent total energies, with and without the hole (ΔSCF). The hole is spherical and has no spin, and the rest of the core is frozen. The runs have no spin. The electron leaves the slab. Our own classical correction turns the thin slab, with a hole in every cell, into a thick solid with one hole. It treats the hole as a charge in a layered dielectric (after Komsa and Pasquarello, Phys. Rev. Lett. 110, 095505, 2013), whose permittivity is the slab's own answer to a field in r²SCAN. With a hole the bands' fillings are held, with few or no empty bands, so VASP's warnings of too few bands and of their order are expected. The energy is minimised until a step gains under 3 meV, or for at most 16 steps (twice, if those still gain over 30), in PBEsol from the ground state's orbitals, and then in each other functional from the last one's. That aims at the state which grows out of the ground state, though where the hole pulls an empty level down, electrons can drift into it. Charges are Bader's, from critic2, and count the hole's own. They're only a rough guide to a shift, since a hole makes its atom's basin swell, and the border between two atoms of one element moves easily. So a species' gain of Bader electrons overstates what the hole draws from the slab, most of all where its atom is bonded to the surface. A bond here is a distance within about 0.4 Å of the sum of two covalent radii.", "scale": "The calculation gives only differences, so each functional is made to match one measured line of each element, which no shift depends on: Al 2p3/2 at 72.7 eV from the Fermi level in aluminium (as given by Preobrajenski et al., 2021), with HSE06 made to match r²SCAN on AlCl3 gas instead; C 1s at 290.84 eV in CH4 gas (as given by Wang and Chong, 2025); O 1s at 539.9 eV in H2O gas (as given by Ozaki et al., 2016); Si 2p3/2 at 107.1 eV in SiH4 gas (our estimate from the 107.3 eV that Ozaki et al., 2016 give for Si 2p, which we take for the doublet's centre). ", "known_errors": "Our lab check was on OH, water and small molecules on oxides, half of them on TiO₂. r²SCAN missed 14 measured shifts between two lines of one element in one sample by 0.30 eV on average, or 11% of their mean size (HSE06 by 0.31 eV and PBEsol by 0.29 eV), and by 1.1 at most, and had the right sign in 14 of the 14 of 0.2 eV or more. It missed 4 distances between lines of unlike elements by 0.34 eV on average, or 0.16% (HSE06 by 0.26 eV and PBEsol by 0.53 eV), and by 0.5 at most. That met our own marks. It had no case like this one, with such a species on this sort of substrate, so these values' errors may be larger. The scale of Al is set in a metallic crystal, and carries over to other materials less well. On such scales r²SCAN's binding energies of gases were off from measurements by -0.1 to +0.1 eV for Sn, -1.2 to -0.3 eV for Ti, -1.1 to -0.3 eV for Cr, +0.3 to +0.4 eV for Fe and +0.2 to +0.9 eV for Co (at most 0.3%), and no other element was tested. A distance between such a line and another element's has that error too, and shifts between like compounds should be surer. On the molecules by which we chose the PAW files, r²SCAN's shifts differed on average from those of all-electron PySCF, whose whole core relaxes, by 0.15 eV for Al (6%; 6 molecules; 0.09 eV in the final-state part alone), 0.05 eV for C (1%; 10 molecules; 0.03 eV in the final-state part alone), 0.03 eV for O (2%; 8 molecules; 0.05 eV in the final-state part alone) and 0.18 eV for Si (7%; 6 molecules; 0.11 eV in the final-state part alone). In tests on a few insulators and semiconductors, a line moved by 0.03 eV on average and 0.16 at most with the holes twice as far apart, at the same coverage (21 holes, in PBEsol); by 0.03 eV on average and 0.10 at most with a thicker slab (9 holes, in PBEsol); by 0.01 eV on average and 0.08 at most with a finer k-mesh (15 holes, in PBEsol); by 0.03 eV on average and 0.13 at most with a cutoff of 600 eV and exact projectors (9 holes, in r²SCAN). Between our thin slabs of one compound, the distance of the substrate's own lines from each other varies by up to about 0.4 eV (0.7 in SrTiO₃). No shift of a surface species from a free molecule was checked against measurements, and such a one also has the error of the face's vacuum level. The lines are for this coverage, and include the field of the species in the other cells. In three PBEsol tests outside metals, a quarter of the coverage moved a line by 0.14 to 0.37 eV, or 14 to 27% of the species' change to the vacuum level. A line also depends on its structure: bonds 0.02 Å shorter moved one molecule's Hf 4f by 0.22 eV.", "substrate": {"about": "Its own lines are of a hole on one atom near the clean slab's middle, which is only 7 Å under its outermost atoms, moved by their initial-state shifts to the mean of that element's atoms there.", "binding_energy_eV": {"Si 2p3/2": {"r²SCAN": 107.84, "HSE06": 107.87, "PBEsol": 107.58}, "O 1s": {"r²SCAN": 537.27, "HSE06": 537.23, "PBEsol": 537.22}}, "electronic_permittivity_in_the_slab's_middle_in_r²SCAN": 2.2, "change_of_the_vacuum_level_from_the_clean_face's_in_r²SCAN_eV": 0.43}, "lines": [{"line": "Al 2p3/2", "atom": "Al1", "which_is": "Al in AlEt3, bonded to 3 C, and to O of the surface", "atoms_like_it_with_itself": 1, "bond_lengths_ang": {"C": [1.97, 1.97, 1.98], "surface O": [2.0]}, "height_over_the_clean_face's_outermost_heavy_atom_ang": -1.5, "binding_energy_eV": {"r²SCAN": 76.89, "HSE06": 76.82, "PBEsol": 76.81}, "shifts": [{"from": "free AlEt3's Al bonded to 3 C", "eV": {"r²SCAN": -2.01, "HSE06": -2.06, "PBEsol": -2.07}, "initial-state_part_in_r²SCAN_eV": -1.07, "final-state_part_in_r²SCAN_eV": -0.94}], "in_r²SCAN": {"bader_charge_without_and_with_the_hole_e": [2.29, 2.36], "species'_gain_of_bader_electrons_with_the_hole": 0.16, "correction_for_the_hole's_images_already_included_eV": 2.16}}, {"line": "C 1s", "atom": "C2", "which_is": "C in AlEt3, bonded to 2 H, C and Al", "atoms_like_it_with_itself": 2, "bond_lengths_ang": {"H": [1.1, 1.1], "C": [1.53], "Al": [1.97]}, "height_over_the_clean_face's_outermost_heavy_atom_ang": -0.6, "binding_energy_eV": {"r²SCAN": 287.52, "HSE06": 287.54, "PBEsol": 287.62}, "shifts": [{"from": "free AlEt3's C bonded to 2 H, C and Al", "eV": {"r²SCAN": -1.84, "HSE06": -1.86, "PBEsol": -1.86}, "initial-state_part_in_r²SCAN_eV": -0.99, "final-state_part_in_r²SCAN_eV": -0.85}], "in_r²SCAN": {"bader_charge_without_and_with_the_hole_e": [-0.63, -1.29], "species'_gain_of_bader_electrons_with_the_hole": 0.11, "correction_for_the_hole's_images_already_included_eV": 2.21}}, {"line": "C 1s", "atom": "C3", "which_is": "C in AlEt3, bonded to 2 H, C and Al", "atoms_like_it_with_itself": 1, "bond_lengths_ang": {"H": [1.1, 1.1], "C": [1.53], "Al": [1.98]}, "height_over_the_clean_face's_outermost_heavy_atom_ang": -1.5, "binding_energy_eV": {"r²SCAN": 287.89, "HSE06": 287.91, "PBEsol": 287.98}, "shifts": [{"from": "free AlEt3's C bonded to 2 H, C and Al", "eV": {"r²SCAN": -1.48, "HSE06": -1.49, "PBEsol": -1.5}, "initial-state_part_in_r²SCAN_eV": -0.56, "final-state_part_in_r²SCAN_eV": -0.92}], "in_r²SCAN": {"bader_charge_without_and_with_the_hole_e": [-0.63, -1.32], "species'_gain_of_bader_electrons_with_the_hole": 0.11, "correction_for_the_hole's_images_already_included_eV": 2.16}}, {"line": "C 1s", "atom": "C4", "which_is": "C in AlEt3, bonded to 3 H and C", "atoms_like_it_with_itself": 3, "bond_lengths_ang": {"H": [1.09, 1.09, 1.1], "C": [1.53]}, "height_over_the_clean_face's_outermost_heavy_atom_ang": 0.9, "binding_energy_eV": {"r²SCAN": 288.92, "HSE06": 288.92, "PBEsol": 288.92}, "shifts": [{"from": "free AlEt3's C bonded to 3 H and C", "eV": {"r²SCAN": -1.43, "HSE06": -1.43, "PBEsol": -1.45}, "initial-state_part_in_r²SCAN_eV": -0.62, "final-state_part_in_r²SCAN_eV": -0.81}], "in_r²SCAN": {"bader_charge_without_and_with_the_hole_e": [-0.01, -1.06], "species'_gain_of_bader_electrons_with_the_hole": 0.09, "range_of_the_like_atoms'_initial-state_shifts_from_this_one_eV": [-0.16, 0.25], "correction_for_the_hole's_images_already_included_eV": 2.33}}, {"line": "O 1s", "atom": "O5", "which_is": "surface O bonded to H and Si, and to Al of the species", "atoms_like_it_with_itself": 1, "bond_lengths_ang": {"H": [0.97], "Si": [1.67], "species Al": [2.0]}, "height_over_the_clean_face's_outermost_heavy_atom_ang": -3.4, "binding_energy_eV": {"r²SCAN": 538.85, "HSE06": 538.8, "PBEsol": 538.7}, "shifts": [{"from": "the substrate's own line", "eV": {"r²SCAN": 1.59, "HSE06": 1.57, "PBEsol": 1.48}, "initial-state_part_in_r²SCAN_eV": 1.43, "final-state_part_in_r²SCAN_eV": 0.16}], "in_r²SCAN": {"bader_charge_without_and_with_the_hole_e": [-1.53, null], "correction_for_the_hole's_images_already_included_eV": 2.09}}], "agreement_of_the_functionals": {"shifts_whose_sign_they_agree_on": 5, "shifts_whose_sign_they_disagree_on": 0, "their_mean_span": "0.04 eV, or 3% of the shifts' mean size"}, "clean_face's_top_atoms'_binding_energies_in_r²SCAN_eV": ["C bonded to 3 H and Si, 0.0 Å deep: 289.00", "O bonded to H and Si, 3.3 Å deep: 537.76", "O bonded to 2 Si, 2.7 Å deep: 536.72", "C bonded to 3 H and Si, 0.8 Å deep: 288.84", "C bonded to 3 H and Si, 1.9 Å deep: 288.60"], "structure": {"about": "In Å, with z along the outward normal. The atoms with lines are numbered, and the rest of the species and the slab's nearest atoms follow.", "cell_ang": [[12.857, 0.0, 0.0], [-2.052, 12.692, 0.0], [0.0, 0.0, 23.0]], "atoms": ["Al1 0.00 0.00 0.00", "C2 0.42 1.69 0.92", "C3 1.41 -1.40 -0.02", "C4 0.24 1.68 2.45", "O5 0.08 0.78 -1.84", "C 1.78 -1.89 1.39", "H 2.55 -2.67 1.39", "H 2.14 -1.07 2.01", "H 0.91 -2.31 1.91", "H 1.12 -2.25 -0.65", "H 2.27 -0.89 -0.47", "H 0.95 1.01 2.93", "H 0.37 2.67 2.90", "H -0.76 1.34 2.73", "H -0.26 2.43 0.49", "H 1.42 2.03 0.66", "C -2.85 0.68 0.15", "C -1.90 -0.52 0.07", "H -2.75 1.19 1.11", "H -2.63 1.43 -0.62", "H -3.90 0.41 0.03", "H -2.14 -1.12 -0.83", "H -2.07 -1.20 0.91", "H -0.06 1.74 -1.78", "Si 0.02 0.10 -3.37", "H 2.99 -2.21 -1.34", "H -1.63 3.70 1.23", "H -3.07 -2.87 -0.19", "H -4.13 -1.52 1.42", "H -0.57 -3.72 1.02", "H 4.32 -1.32 1.00", "H 1.50 4.17 1.53", "H 3.30 1.01 1.62", "H 3.14 2.70 2.11", "H 4.67 -0.62 -0.58", "H 1.80 -4.83 0.60", "H -6.20 1.39 -0.59", "O 0.80 -1.30 -3.24", "O 3.77 -2.57 -1.79", "O 0.78 1.12 -4.35", "C 3.83 1.96 1.70", "O -2.90 1.92 -3.23", "O 0.05 4.52 -1.19", "O -1.49 -0.17 -3.82", "O -3.88 -0.51 -2.80", "H -5.47 -0.61 2.11", "C -1.76 4.75 0.94"]}, "run_times": ["the ground state of a slab in VASP, in PBEsol and then r²SCAN and then HSE06, with its answer to a field (182 atoms): 1,345 s on 16 vCPUs (AMD EPYC).", "a core hole of a slab in VASP, in PBEsol and then r²SCAN and then HSE06, 5 runs (182 atoms): 863 to 1,218 s each on 16 vCPUs (AMD EPYC)."]}